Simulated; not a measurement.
{"material": "amorphous SiO₂/largely crystalline HfO₂ with an oxide layer of 75% Zr and 25% Nd", "family": "dipole layers between amorphous silica and largely crystalline hafnia", "design": {"dopant": "Zr", "codopant": "Nd", "share": 25}, "added_cations_1e14_per_cm2": {"Nd": 1.81, "Zr": 5.44}, "method": "Learned potentials made this structure. NEP89 quenched the two films, and PET-MAD relaxed them, and then, with every mass set to 25 u, melted the middle of the stack at 5000 K, held it at 3200 K for 4.5 ps, cooled it to 1400 K in 9 ps and then to 100 K, and relaxed it. r²SCAN in our DFT code at 500 eV (PAW, Γ point, dipole correction) then relaxed it for up to 12 steps, towards 0.12 eV/Å. Atoms tagged 0 stayed where the potentials put them, and those tagged 2 moved as one body. The undoped stacks' and crystalline oxides' values were calculated beforehand in our DFT code, with the same PAW files. A threshold shift is the vacuum step of a blank, which is the same stack with a layer of HfO₂, less this stack's. The learned potential is poor for open 4f shells, so it melted La in place of Nd, and only the DFT relaxation tells the two apart. There Nd is trivalent, with its 4f electrons held in the core, so their levels are left out of the gap.", "check_against_measurements": "This method missed its check: for six elements, differences between mean shifts were 0.32 V off, where 0.25 was allowed and predicting no change gives 0.44. That supports a large change's direction, and not its size. The other quantities are unchecked. No measured shift was compared for Nd. No measured shift was compared for Zr.", "limits": "There is no silicon channel, gate metal or fixed charge, and the layer was put at the interface by hand. The potentials have no explicit long-range electrostatics. PET-MAD's energies favour large dipoles more than r²SCAN's do, so it probably exaggerates differences between layers. The slab's free faces can set its gap. The melt's height is fixed by an assumed volume for each oxide, which the added thickness mostly repeats.", "note": "This is one small glass. Its step scatters from glass to glass by 0.6 to 1.2 V, depending on the layer, so only the mean of many is a prediction. A state's shares are as our DFT code divides it among the atoms, and another division would give other shares.", "caution": "Some of these results are doubtful; see the notes after them.", "zero_of_the_shifts": "The blank only adds HfO₂ to HfO₂, which should shift nothing, yet its vacuum step lies 0.26 ± 0.05 V from that of the stack with no layer, for an unknown cause. So the zero of these shifts is unsure by about that much, and those from the blank were mostly more negative than the measured ones. This layer's mean shift is negative from the blank and positive from the stack with no layer, so the calculation doesn't show which way it moves a threshold.", "threshold_shift_of_all_cells_V": {"mean": -0.208, "standard_error": 0.073, "cells": 128, "mean_from_the_stack_with_no_layer": 0.056}, "r2SCAN": {"vacuum_step_hafnia_less_silica_eV": -1.283, "slab_gap_eV": 4.554, "highest_filled_state_shares": {"O": 0.96, "Si": 0.0, "Hf": 0.04, "Zr": 0.0, "Nd": 0.0}, "lowest_empty_state_shares": {"O": 0.37, "Si": 0.01, "Hf": 0.12, "Zr": 0.46, "Nd": 0.04}, "threshold_shift_V": -0.645, "largest_force_left_eV_per_angstrom": 0.087, "dopants": {"Nd": {"effective_coordination_number": 5.24, "oxygen_bond_angstrom": 2.364, "share_of_its_oxygens_on_Si": 0.33, "share_of_its_oxygens_on_Hf": 0.56}, "Zr": {"effective_coordination_number": 5.67, "oxygen_bond_angstrom": 2.113, "share_of_its_oxygens_on_Si": 0.19, "share_of_its_oxygens_on_Hf": 0.7}}, "Si_O_Si_bridges": 44, "oxygens_on_one_Si": 8, "O_O_bonds": 0}, "structure_from_the_learned_potentials": {"cell_angstrom": [10.5, 10.5, 29.0], "elements": "O O O O Si O O Si Si Si O O Si O O O O Si Si O O O O O Si Si O Si O O O O O Si Si Si O Si Si Si Si O O O O O O Si O O O O O O O O O O Si Si Si O O Si O O Si O O O Si O O O O O Hf O O Hf O O O O Hf O O O O O O O Hf O Hf O Hf O O Hf O O Hf Hf Hf Hf O Hf Hf O O Hf O O Hf O O O O O O Hf Hf O Hf O O O O O Hf Hf Hf O O Hf O Hf O O Hf O O O O Zr Zr O O Nd O O O O Nd Zr O Zr O O O Zr O O O O Zr", "tags": "10110100000110001001000101100101011111111000110110010101111011101001000121111222212212211111221112221112111221121212212121112112121222221221122211111111111111111111111", "positions_angstrom": [[2.179, 6.782, 10.62], [8.428, 9.501, 7.533], [1.512, 2.424, 9.547], [1.42, 5.847, 13.177], [6.46, 1.243, 6.056], [8.943, 8.168, 12.168], [7.334, 5.438, 5.773], [0.918, 10.482, 6.57], [5.293, 10.36, 8.301], [8.407, 6.592, 6.232], [3.147, 2.494, 6.139], [6.58, 0.794, 15.36], [7.579, 8.214, 11.366], [2.041, 4.934, 6.11], [6.105, 4.55, 8.023], [6.341, 0.931, 7.649], [7.604, 0.78, 10.293], [0.314, 2.493, 8.383], [7.405, 8.448, 8.228], [3.027, 1.37, 11.642], [0.814, 1.424, 7.293], [8.409, 8.034, 5.401], [5.873, 8.886, 7.84], [4.982, 5.345, 10.164], [0.693, 5.272, 6.977], [6.3, 0.237, 11.077], [5.648, 1.29, 12.098], [3.574, 0.929, 6.185], [9.287, 2.164, 8.776], [4.316, 2.884, 10.022], [3.861, 0.274, 7.66], [5.225, 10.408, 9.9], [2.281, 0.068, 5.672], [0.754, 9.344, 9.41], [2.729, 8.142, 11.34], [0.987, 4.788, 12.032], [5.347, 5.311, 12.85], [0.836, 6.535, 9.758], [9.135, 1.206, 10.118], [6.732, 4.744, 13.554], [4.187, 1.22, 12.813], [7.872, 6.982, 7.724], [10.147, 10.115, 5.622], [5.003, 0.852, 5.386], [6.657, 9.432, 11.958], [0.011, 7.926, 9.723], [0.218, 3.897, 7.642], [8.988, 3.033, 12.674], [4.124, 10.323, 13.704], [9.927, 5.966, 6.206], [1.153, 6.205, 8.205], [6.777, 6.813, 11.42], [7.592, 0.254, 5.396], [2.165, 8.665, 12.762], [3.555, 4.084, 8.15], [9.43, 2.078, 11.452], [4.276, 7.571, 11.574], [7.583, 3.839, 12.485], [2.766, 2.626, 10.617], [6.264, 4.364, 6.391], [5.264, 6.258, 11.475], [2.205, 9.27, 10.208], [0.175, 5.365, 10.689], [4.898, 4.13, 9.064], [10.258, 0.029, 9.956], [6.743, 2.852, 5.942], [3.355, 4.049, 6.524], [2.228, 3.864, 11.549], [0.94, 9.397, 7.774], [4.732, 4.597, 5.836], [8.635, 9.6, 5.924], [7.679, 8.554, 9.789], [4.43, 9.525, 21.798], [8.213, 9.513, 18.012], [0.523, 4.237, 19.683], [5.606, 2.574, 17.716], [9.547, 4.268, 18.202], [7.199, 0.779, 23.558], [1.901, 9.523, 21.592], [0.659, 2.526, 23.18], [7.199, 7.781, 23.57], [7.674, 5.981, 14.082], [7.198, 4.274, 23.564], [4.756, 4.279, 23.606], [4.244, 0.776, 18.252], [4.755, 7.773, 23.609], [4.434, 2.528, 21.793], [8.936, 7.371, 16.093], [9.153, 1.069, 16.294], [8.267, 0.759, 19.952], [3.059, 4.308, 19.824], [5.482, 9.571, 17.706], [5.904, 2.526, 23.187], [9.677, 9.525, 21.801], [7.218, 6.374, 16.051], [8.275, 7.719, 19.868], [6.82, 2.554, 19.534], [4.757, 0.778, 23.609], [7.15, 6.034, 21.609], [5.902, 9.525, 23.19], [1.515, 3.72, 15.399], [0.514, 7.738, 19.661], [1.641, 2.526, 19.454], [0.654, 6.026, 23.183], [4.319, 4.332, 18.105], [1.566, 9.507, 19.511], [3.039, 0.872, 19.938], [3.316, 7.776, 22.078], [5.898, 6.027, 23.19], [3.058, 7.71, 19.909], [8.285, 4.29, 19.932], [8.563, 7.777, 22.091], [5.58, 6.1, 17.667], [7.148, 9.527, 21.605], [6.859, 6.049, 19.508], [4.433, 6.028, 21.79], [10.011, 4.28, 23.611], [0.519, 0.796, 19.7], [1.952, 7.779, 23.556], [8.105, 5.886, 17.934], [9.679, 6.029, 21.797], [1.624, 6.012, 19.446], [6.886, 9.529, 19.466], [5.752, 0.776, 19.651], [3.319, 4.277, 22.075], [3.013, 9.546, 18.155], [5.737, 4.322, 19.632], [1.906, 2.528, 21.592], [0.221, 5.968, 17.854], [1.952, 4.273, 23.549], [4.216, 7.855, 18.179], [3.321, 0.776, 22.075], [8.567, 4.278, 22.09], [10.012, 0.777, 23.609], [9.681, 2.53, 21.797], [0.657, 9.523, 23.182], [0.265, 2.491, 17.791], [8.569, 0.777, 22.087], [1.952, 0.774, 23.546], [8.145, 2.507, 18.062], [9.507, 0.682, 18.257], [1.903, 6.032, 21.596], [10.01, 7.774, 23.614], [7.154, 2.532, 21.603], [6.295, 7.986, 15.562], [9.55, 7.801, 18.082], [5.37, 9.754, 15.484], [8.904, 2.265, 14.092], [4.012, 2.457, 13.825], [9.851, 7.083, 13.837], [9.14, 3.895, 16.187], [0.218, 9.514, 17.901], [5.709, 7.807, 19.596], [1.502, 0.983, 15.057], [2.465, 6.001, 15.365], [2.271, 9.496, 14.665], [3.938, 0.666, 16.223], [3.151, 2.502, 15.593], [3.972, 4.313, 16.097], [10.252, 4.05, 12.842], [2.986, 6.134, 17.859], [7.446, 2.409, 16.027], [6.534, 4.019, 15.018], [3.628, 8.374, 15.742], [1.046, 8.029, 15.136], [3.023, 2.538, 17.897], [10.471, 2.383, 15.491]]}, "structure_after_r2SCAN": {"cell_angstrom": [10.5, 10.5, 29.0], "elements": "O O O O Si O O Si Si Si O O Si O O O O Si Si O O O O O Si Si O Si O O O O O Si Si Si O Si Si Si Si O O O O O O Si O O O O O O O O O O Si Si Si O O Si O O Si O O O Si O O O O O Hf O O Hf O O O O Hf O O O O O O O Hf O Hf O Hf O O Hf O O Hf Hf Hf Hf O Hf Hf O O Hf O O Hf O O O O O O Hf Hf O Hf O O O O O Hf Hf Hf O O Hf O Hf O O Hf O O O O Zr Zr O O Nd O O O O Nd Zr O Zr O O O Zr O O O O Zr", "tags": "10110100000110001001000101100101011111111000110110010101111011101001000121111222212212211111221112221112111221121212212121112112121222221221122211111111111111111111111", "positions_angstrom": [[2.126, 6.755, 10.643], [8.428, 9.501, 7.533], [1.506, 2.444, 9.534], [1.254, 5.833, 13.111], [6.46, 1.243, 6.056], [8.954, 8.262, 12.093], [7.334, 5.438, 5.773], [0.918, 10.482, 6.57], [5.293, 10.36, 8.301], [8.407, 6.592, 6.232], [3.147, 2.494, 6.139], [6.501, 0.761, 15.128], [7.577, 8.249, 11.332], [2.041, 4.934, 6.11], [6.105, 4.55, 8.023], [6.341, 0.931, 7.649], [7.57, 0.75, 10.201], [0.314, 2.493, 8.383], [7.405, 8.448, 8.228], [3.009, 1.331, 11.527], [0.814, 1.424, 7.293], [8.409, 8.034, 5.401], [5.873, 8.886, 7.84], [4.928, 5.407, 10.085], [0.693, 5.272, 6.977], [6.293, 0.223, 11.026], [5.671, 1.323, 12.007], [3.574, 0.929, 6.185], [9.287, 2.164, 8.776], [4.33, 2.905, 10.031], [3.861, 0.274, 7.66], [5.184, 10.378, 9.894], [2.281, 0.068, 5.672], [0.723, 9.301, 9.391], [2.678, 8.137, 11.325], [0.926, 4.719, 11.989], [5.352, 5.367, 12.719], [0.803, 6.499, 9.755], [9.107, 1.14, 10.04], [6.79, 4.809, 13.287], [4.189, 1.18, 12.662], [7.872, 6.982, 7.724], [10.147, 10.115, 5.622], [5.003, 0.852, 5.386], [6.637, 9.442, 11.946], [-0.026, 7.886, 9.702], [0.218, 3.897, 7.642], [8.897, 3.005, 12.479], [4.12, 10.239, 13.455], [9.927, 5.966, 6.206], [1.153, 6.205, 8.205], [6.758, 6.86, 11.299], [7.592, 0.254, 5.396], [2.09, 8.622, 12.751], [3.555, 4.084, 8.15], [9.416, 1.991, 11.368], [4.242, 7.618, 11.513], [7.572, 3.895, 12.17], [2.764, 2.637, 10.581], [6.264, 4.364, 6.391], [5.239, 6.327, 11.372], [2.162, 9.243, 10.19], [0.125, 5.3, 10.651], [4.898, 4.13, 9.064], [10.228, -0.02, 9.911], [6.743, 2.852, 5.942], [3.355, 4.049, 6.524], [2.224, 3.861, 11.539], [0.94, 9.397, 7.774], [4.732, 4.597, 5.836], [8.635, 9.6, 5.924], [7.695, 8.614, 9.77], [4.362, 9.51, 21.422], [8.177, 9.512, 17.646], [0.474, 4.229, 19.353], [5.547, 2.54, 17.353], [9.514, 4.27, 17.872], [7.131, 0.764, 23.182], [1.833, 9.508, 21.216], [0.591, 2.51, 22.804], [7.13, 7.766, 23.193], [7.827, 5.985, 13.759], [7.13, 4.259, 23.188], [4.687, 4.264, 23.23], [4.191, 0.734, 17.888], [4.687, 7.758, 23.233], [4.366, 2.512, 21.417], [8.906, 7.376, 15.802], [9.129, 1.101, 15.947], [8.205, 0.758, 19.576], [3.006, 4.285, 19.459], [5.453, 9.544, 17.346], [5.836, 2.511, 22.81], [9.609, 9.51, 21.425], [7.22, 6.293, 15.721], [8.22, 7.716, 19.507], [6.767, 2.525, 19.165], [4.689, 0.763, 23.233], [7.082, 6.019, 21.233], [5.834, 9.51, 22.814], [1.474, 3.764, 15.151], [0.461, 7.732, 19.306], [1.585, 2.519, 19.089], [0.585, 6.011, 22.806], [4.286, 4.318, 17.757], [1.512, 9.506, 19.151], [2.983, 0.844, 19.563], [3.248, 7.761, 21.702], [5.83, 6.012, 22.814], [3.0, 7.695, 19.536], [8.232, 4.272, 19.574], [8.495, 7.762, 21.715], [5.558, 6.067, 17.296], [7.08, 9.512, 21.229], [6.807, 6.038, 19.146], [4.365, 6.013, 21.414], [9.943, 4.264, 23.235], [0.461, 0.804, 19.347], [1.884, 7.764, 23.18], [8.088, 5.881, 17.604], [9.611, 6.014, 21.421], [1.575, 6.007, 19.091], [6.84, 9.508, 19.091], [5.694, 0.747, 19.281], [3.251, 4.262, 21.698], [2.952, 9.522, 17.794], [5.697, 4.304, 19.269], [1.837, 2.513, 21.216], [0.204, 5.954, 17.502], [1.884, 4.258, 23.173], [4.166, 7.835, 17.784], [3.252, 0.761, 21.699], [8.498, 4.263, 21.713], [9.944, 0.762, 23.233], [9.613, 2.514, 21.421], [0.589, 9.508, 22.806], [0.23, 2.507, 17.437], [8.501, 0.762, 21.71], [1.884, 0.759, 23.17], [8.1, 2.511, 17.701], [9.467, 0.684, 17.892], [1.834, 6.017, 21.22], [9.942, 7.759, 23.237], [7.086, 2.517, 21.227], [6.314, 7.896, 15.157], [9.518, 7.808, 17.743], [5.399, 9.649, 15.151], [8.645, 2.265, 13.878], [4.034, 2.426, 13.654], [9.918, 7.235, 13.732], [9.109, 3.954, 15.862], [0.176, 9.53, 17.554], [5.662, 7.789, 19.215], [1.432, 1.039, 14.8], [2.449, 5.988, 15.161], [2.285, 9.544, 14.642], [3.785, 0.527, 15.859], [3.054, 2.483, 15.341], [3.936, 4.303, 15.772], [10.275, 3.84, 12.799], [2.952, 6.099, 17.522], [7.384, 2.392, 15.696], [6.566, 4.145, 14.778], [3.689, 8.251, 15.573], [1.077, 8.085, 15.128], [2.995, 2.501, 17.549], [10.397, 2.484, 15.126]]}, "notes_on_the_results": {"known_limit": "Where our DFT code holds a lanthanide's 4f shell in the core, it uses pslibrary's PAW files with an added f projector. That projector was set by agreement with VASP, so a repeat in VASP isn't wholly independent. "}, "run_times": ["melt and quench of 2 cells with the learned potential PET-MAD, 64 runs (167 atoms): 2,151 to 5,577 s each on 4 vCPUs (AMD EPYC, Intel Xeon).", "r²SCAN relaxation in our DFT code, 128 runs (167 atoms): 138 to 775 s each on 16 vCPUs (AMD EPYC, Intel Xeon).", "HSE06 single point in our DFT code, 4 runs (167 atoms): 468 to 963 s each on 16 vCPUs (AMD EPYC, Intel Xeon)."]}